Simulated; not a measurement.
{"formula": "SrPu2Se4", "space_group": "Cmcm", "property": "electric field gradients and quadrupole couplings", "method": {"name": "r²SCAN+rVV10", "program": "dft", "known_error": "In our tests on 74 crystals, none a known magnet or with a U, 83 quadrupole couplings lay typically 10% from the measured ones, but small ones can be far off, and in four salts with nearly degenerate d orbitals Fe's Mössbauer splittings were mostly 1.6 to 3 times too large."}, "notes": ["The gradients are for atoms at rest. Vzz is the tensor's principal value of largest size. A coupling is the size of eQVzz/h, for the isotope's tabulated quadrupole moment Q (Stone, IAEA, INDC(NDS)-0833, 2021). A site's number counts its element's sites in the structure's order.", "Spin–orbit coupling is left out, which can move the gradients at and beside Pu. In our tests it moved some heavy elements' by next to nothing, and Bi's in Bi₂Se₃ by over half.", "The remaining notes are on the crystal's structure and ground state.", "A partly filled 5f shell has several states in r²SCAN, and a calculation can end in one that is up to 0.1 eV per atom above the lowest, with another gap and another ranking of the magnetic orders.", "r²SCAN puts the filled 5f levels of plutonium too high and the empty ones too low, so the real gap may be much wider than r²SCAN's.", "The ground state's two gaps alone don't show whether spin–orbit coupling has inverted the bands.", "With spin–orbit coupling a gap in r²SCAN+rVV10 is usually too narrow, unless the bands are inverted, so it needn't be nearer the real one than the gap without.", "r²SCAN+rVV10 can choose the wrong magnetic order, or give one to a crystal that really has none."], "caution": "The crystal's structure or ground state is in some doubt; see the notes after the results.", "structure": {"cell": {"a": 4.196, "b": 13.847, "c": 14.034}, "sites": [["Sr", "4c", 0, 0.1134, 0.25], ["Pu", "8f", 0, 0.3665, 0.0683], ["Se", "4a", 0, 0, 0], ["Se", "4c", 0, 0.4552, 0.25], ["Se", "8f", 0, 0.2707, 0.6177]], "relaxed_in": "r²SCAN+rVV10", "starting_structure": "a calculated one from the Alexandria database"}, "values": {"sites": {"Sr": {"Vzz_1e21_V_per_m2": 5.24, "asymmetry": 0.37, "Vzz_axis": "along c", "isotope": "87Sr", "quadrupole_coupling_size_MHz": 38.7, "highest_NQR_line_MHz": 6.37}, "Pu": {"Vzz_1e21_V_per_m2": null}, "Se1": {"Vzz_1e21_V_per_m2": -1.54, "asymmetry": 0.37}, "Se2": {"Vzz_1e21_V_per_m2": -3.14, "asymmetry": 0.17}, "Se3": {"Vzz_1e21_V_per_m2": -2.94, "asymmetry": 0.13}}}, "ground_state": {"method": "r²SCAN+rVV10", "program": "dft", "energy_above_hull_meV_per_atom": 49, "magnetic_order": "ferrimagnetic"}, "notes_on_the_results": {"notes": ["In 10²¹ V/m², Vzz comes out as −10.4 (asymmetry 0.11) at Pu. That isn't given as a value, since the f shell may be partly filled, and this calculation can't be relied on for which of its orbitals are filled.", "The gradients are those of the magnetic state, whose order, uneven filling of the orbitals or slight distortion can give a site a gradient or an asymmetry that the structure's symmetry forbids. Where it makes a site's atoms differ, the largest is given. Vzz runs from −10.4 to −8.3 at Pu, from −1.54 to −1.49 at Se1, from −3.14 to −2.88 at Se2 and from −2.94 to −2.57 at Se3. An NQR line leaves out the hyperfine field of that order, which would split it.", "The remaining notes are on the crystal's structure and ground state.", "The crystal lies 49 meV per atom above another structure of this formula, one built by analogy with a form of SrCe₂Se₄, in space group I-42d.", "The ground state's moments on plutonium are the spins alone, without the orbital moments that spin–orbit coupling brings. The real moments on plutonium, and their order, may be quite different, or they may vanish.", "A distortion to a lower symmetry shifts atoms by up to 0.01 Å, which is averaged out in the structure that is given."]}, "run_times": {"this_property": ["r²SCAN+rVV10 single point with electric field gradients, with its SCF unconverged, 2 runs (28 atoms, 120 k-points, spin-polarised): 82 min to 2.2 h each on 16 vCPUs (Intel Xeon).", "r²SCAN+rVV10 single point with electric field gradients (28 atoms, 120 k-points, spin-polarised): 89 min on 32 vCPUs (AMD EPYC).", "Together these used 105 vCPU-hours."]}}